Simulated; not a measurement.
{"material": "Hf0.5Zr0.5O2 with Ca on 3.12% of the cation sites and compensating vacancies on 1.56% of the O sites, as a (111) film at -3% biaxial strain", "wanted": "its permittivity, stiffness and piezoelectric constants", "series": ["Hf0.5Zr0.5O2 with 1 X on cation sites and 1 anion vacancy, in a cell of 32 formula units, as a (111) film at -3% strain: the element X changes", "Hf0.5Zr0.5O2 with 1 Ca on cation sites and 1 anion vacancy, in a cell of 32 formula units, as a (111) film: the strain changes", "Fluorite oxides with 1 Ca on cation sites and 1 anion vacancy, in a cell of 32 formula units, as a (111) film at -3% strain: the host changes"], "method": "Plane-wave PAW DFT in our DFT code, at 0 K, in a neutral periodic cell of 32 formula units, Zr16Hf15CaO63, with a smooth cutoff centred at 570 eV (510 in HSE06). Structures were searched with the learned potential PET-MAD, and relaxed on the forces of r²SCAN+rVV10. The cations are in one fixed quasi-random arrangement. Vacancies and guest anions are on the lowest sites that a search of each stress-free phase found. The search for the tetragonal phase leans against forms in which Hf and Zr lose their eighth bond, so such a form can lie lower. The film is a bulk cell with no surfaces, whose plane is held at this strain from the same composition's stress-free polar phase (positive is tensile). It can stretch and shear out of that plane. The other phases are clamped to that plane, each in the lowest of the orientations that fit it best. One that wasn't found may last in an orientation that fits less well. Values in r²SCAN, PBEsol and LDA are each relaxed again in that functional, on its own lattice. Gaps are between the last filled and the first empty level on four k-points that include Γ, after a search for lower electronic states, and HSE06's are on the r²SCAN+rVV10 structures. Optical permittivities and Born charges are by perturbation theory, on k-points that our DFT code refines. The ions' harmonic response, the stiffness and the Berry phases are by finite differences on the k-point (¼, ¼, ¼).", "definitions": "Permittivities are relative and at fixed strain, stiffnesses are at fixed field, and piezoelectric constants are the proper ones. All are those of one domain, with no part from moving walls, hopping defects or a change of phase. Axes 1, 2 and 3 are x, y and z, which lie along or near each cell's a, b and c. In the polar phase a is the long axis, and c points along the polarisation as counted from the fluorite structure. The tetragonal phase has a cell like the fluorite's, and its fourfold axis is that of its largest shift, which is usually a. d33f is along the normal of the film, with the plane across it clamped. A mean is a third of the trace. Stiffnesses are the slopes of the stress in the strained state, and C13 is that of σ3. The effective polar frequency is that at which one vibration with all the Born charges' strength would give the ions' part of the permittivity. The shifts are means along axis 3, for a field or a strain along it, and linearity is tested only there. Coordinations are Hoppe's effective ones.", "known_errors": ["Mean errors of r²SCAN+rVV10 against measurements at room temperature, with marks that were set beforehand: monoclinic and polar fluorites' static permittivity, 17% on 4 values (mark 25%); bulk yttria-stabilised zirconia's static permittivity, 21% on 4 values (mark 20%) and 44% on 1 change with doping, which misses; doped tetragonal and cubic films' static permittivity, 41% on 6 values (mark 25%), which misses; yttria-stabilised zirconia's optical permittivity, 9% on 1 value (mark 10%).", "For HfO2 and its alloys alone, the sizes were off by these amounts: static permittivity −31 to +145% (8 values).", "For ZrO2 and its alloys alone, the sizes were off by these amounts: static permittivity −11 to +27% (6 values); optical permittivity +9% (1 value).", "Laboratories differ by up to about half on these permittivities. Stiffnesses, piezoelectric constants, strained films and uncompensated vacancies weren't checked against measurements.", "Against denser k-meshes, in one or two doped cells, the semilocal permittivities, stiffnesses and e33 moved by 0.2% at most, and the shears' e by under 2%, but the one k-point splits tetragonal HfO2's two equal principal values by up to 6%.", "In 16 polar cells VASP, along our DFT code's patterns of shifts, differed on average by 2.9% in the ions' part of ε33, 3.7% in e33 and 0.6% in C33.", "In 3 doped hafnias, the standard deviation between two or three quasi-random arrangements was 0 to 2% in the monoclinic phase's mean static permittivity, 1 to 5% in the polar one's, 18 to 39% in the tetragonal one's and 7 to 43% in e33.", "In 5 doped zirconias, the standard deviation between two or three quasi-random arrangements was 0 to 1% in the monoclinic phase's mean static permittivity, 1 to 10% in the polar one's, 2 to 7% in the tetragonal one's and 3 to 32% in e33."], "doubts": ["Some of these results are doubtful; see the notes after them."], "phases": {"polar orthorhombic (Pca2₁)": {"mean_static_permittivity": {"r²SCAN+rVV10": 22.7, "r²SCAN": 23.5, "PBEsol": 24.2, "LDA": 23.6}, "static_permittivity_normal_to_the_film": {"r²SCAN+rVV10": 24.7, "r²SCAN": 25.8, "PBEsol": 26.3, "LDA": 25.0}, "static_permittivity_11_22_33": {"r²SCAN+rVV10": [18.8, 22.6, 26.8], "r²SCAN": [19.2, 23.5, 27.6], "PBEsol": [19.9, 24.4, 28.1], "LDA": [19.0, 23.3, 28.4]}, "mean_optical_permittivity": {"r²SCAN+rVV10": 4.85, "r²SCAN": 4.82, "PBEsol": 5.27, "LDA": 5.28}, "e33_C_per_m2": {"r²SCAN+rVV10": -2.44, "r²SCAN": -2.08, "PBEsol": -2.29, "LDA": -2.83}, "e31_C_per_m2": {"r²SCAN+rVV10": -0.83, "r²SCAN": -0.93, "PBEsol": -0.7, "LDA": -0.34}, "e32_C_per_m2": {"r²SCAN+rVV10": -2.09, "r²SCAN": -2.0, "PBEsol": -1.97, "LDA": -2.11}, "e15_C_per_m2": {"r²SCAN+rVV10": -0.06, "r²SCAN": -0.1, "PBEsol": -0.05, "LDA": 0.04}, "e24_C_per_m2": {"r²SCAN+rVV10": 0.74, "r²SCAN": 0.77, "PBEsol": 0.8, "LDA": 0.85}, "d33f_pm_per_V": {"r²SCAN+rVV10": -5.48, "r²SCAN": -6.04, "PBEsol": -5.61, "LDA": -5.53}, "C11_C22_C33_GPa": {"r²SCAN+rVV10": [434, 405, 382], "r²SCAN": [418, 409, 397], "PBEsol": [414, 392, 373], "LDA": [441, 409, 376]}, "C23_C13_C12_GPa": {"r²SCAN+rVV10": [135, 149, 186], "r²SCAN": [139, 143, 177], "PBEsol": [135, 148, 181], "LDA": [139, 167, 201]}, "C44_C55_C66_GPa": {"r²SCAN+rVV10": [89, 91, 126], "r²SCAN": [86, 84, 120], "PBEsol": [81, 82, 117], "LDA": [85, 88, 124]}, "gap_eV": {"r²SCAN+rVV10": 4.06, "r²SCAN": 4.12, "PBEsol": 3.64, "LDA": 3.61, "HSE06": 5.22}, "lattice_constants_A": {"r²SCAN+rVV10": [5.185, 4.999, 5.04], "r²SCAN": [5.199, 5.012, 5.057], "PBEsol": [5.176, 4.996, 5.036], "LDA": [5.131, 4.959, 4.995]}, "what_explains_them_in_r²SCAN+rVV10": {"angles_deg": [87.6, 87.8, 87.8], "volume_per_cation_site_A3": 32.58, "density_g_per_cm3": 8.258, "by_element": {"Ca": {"coordination": 6.1, "bond_A": 2.277, "bader_charge_e": 1.57, "mean_born_charge_e": 2.58, "shift_against_O_pm_per_MV_per_cm": 0.97, "shift_against_O_pm_per_percent_of_strain": -2.19}, "Hf": {"coordination": 6.7, "bond_A": 2.106, "bader_charge_e": 2.72, "mean_born_charge_e": 5.22, "shift_against_O_pm_per_MV_per_cm": 0.9, "shift_against_O_pm_per_percent_of_strain": -1.56}, "Zr": {"coordination": 6.7, "bond_A": 2.122, "bader_charge_e": 2.68, "mean_born_charge_e": 5.31, "shift_against_O_pm_per_MV_per_cm": 0.96, "shift_against_O_pm_per_percent_of_strain": -1.6}, "O": {"coordination": 3.4, "bond_A": 2.116, "bader_charge_e": -1.35, "mean_born_charge_e": -2.63}}, "mean_stress_in_the_plane_GPa": -12.6, "anions'_mean_polar_shift_A": 0.284, "vacancies'_and_guest_anions'_sites": [{"what": "anion vacancy", "bonded_sites": ["Ca", "Hf", "Zr"], "nearest_dopant_A": 2.1}], "effective_polar_frequency_per_cm": 312, "ions'_part_of_the_permittivity_33": {"linear": 22.0, "between fields of ±1 MV/cm": 22.0}, "with_the_ions_clamped": {"e33_C_per_m2": 0.6, "C33_GPa": 466}, "ions'_part_of_e33_C_per_m2": {"linear": -3.04, "between strains of ±0.5%": -3.05}}}, "tetragonal (P4₂/nmc)": {"orientation": "It has its fourfold axis at about 55° to the film's normal.", "mean_static_permittivity": {"r²SCAN+rVV10": 21.8, "r²SCAN": 21.6, "PBEsol": 21.8, "LDA": 22.5}, "static_permittivity_normal_to_the_film": {"r²SCAN+rVV10": 18.4, "r²SCAN": 17.8, "PBEsol": 18.3, "LDA": 20.8}, "static_permittivity's_principal_values": {"r²SCAN+rVV10": [16.5, 20.8, 28.0], "r²SCAN": [16.5, 20.3, 28.1], "PBEsol": [17.2, 20.7, 27.5], "LDA": [17.2, 23.4, 26.8]}, "mean_optical_permittivity": {"r²SCAN+rVV10": 4.71, "r²SCAN": 4.68, "PBEsol": 5.1, "LDA": 5.12}, "gap_eV": {"r²SCAN+rVV10": 3.99, "r²SCAN": 4.05, "PBEsol": 3.57, "LDA": 3.52, "HSE06": 5.13}, "lattice_constants_A": {"r²SCAN+rVV10": [5.257, 5.118, 5.127], "r²SCAN": [5.282, 5.133, 5.143], "PBEsol": [5.253, 5.12, 5.129], "LDA": [5.192, 5.076, 5.085]}, "share_of_Hf_and_Zr_with_eight_bonds_of_those_that_vacancies_allow": {"r²SCAN+rVV10": 0.11, "r²SCAN": 0.07, "PBEsol": 0.04, "LDA": 0.11}, "what_explains_them_in_r²SCAN+rVV10": {"angles_deg": [85.4, 86.1, 85.8], "volume_per_cation_site_A3": 34.21, "density_g_per_cm3": 7.864, "by_element": {"Ca": {"coordination": 6.4, "bond_A": 2.316, "bader_charge_e": 1.59, "mean_born_charge_e": 2.54, "shift_against_O_pm_per_MV_per_cm": 0.93}, "Hf": {"coordination": 6.4, "bond_A": 2.115, "bader_charge_e": 2.72, "mean_born_charge_e": 5.06, "shift_against_O_pm_per_MV_per_cm": 0.74}, "Zr": {"coordination": 6.3, "bond_A": 2.13, "bader_charge_e": 2.68, "mean_born_charge_e": 5.19, "shift_against_O_pm_per_MV_per_cm": 0.84}, "O": {"coordination": 3.2, "bond_A": 2.128, "bader_charge_e": -1.35, "mean_born_charge_e": -2.56}}, "mean_stress_in_the_plane_GPa": -0.4, "anions'_mean_tetragonal_shift_along_a_b_c_A": [0.34, 0.01, 0.02], "vacancies'_and_guest_anions'_sites": [{"what": "anion vacancy", "bonded_sites": ["Ca", "Hf", "Hf", "Zr"], "nearest_dopant_A": 2.2}], "effective_polar_frequency_per_cm": 303, "ions'_part_of_the_permittivity_33": {"linear": 18.8, "between fields of ±1 MV/cm": 18.9}}}, "monoclinic (P2₁/c)": {"not_found": "It relaxed to a structure nearer to the tetragonal phase. It ended 0.36 Å rms from the pure tetragonal phase, with 1 atom over 0.7 Å from its sites, and 42% of the way to the monoclinic phase."}}, "changes": {"from": "Hf0.5Zr0.5O2 with Ca on 3.12% of the cation sites and compensating vacancies on 1.56% of the O sites, as a (111) film at 0% biaxial strain", "the polar phase's static permittivity normal to the film": {"r²SCAN+rVV10": 1.3, "r²SCAN": 1.7, "PBEsol": 1.6, "LDA": 1.7, "methods_agree_on_the_sign": "yes"}, "the polar phase's e33, in C/m²": {"r²SCAN+rVV10": -1.07, "r²SCAN": -0.88, "PBEsol": -1.01, "LDA": -1.35, "methods_agree_on_the_sign": "yes"}, "the polar phase's d33 with its plane clamped, in pm/V": {"r²SCAN+rVV10": -3.35, "r²SCAN": -3.69, "PBEsol": -3.59, "LDA": -3.9, "methods_agree_on_the_sign": "yes"}, "the tetragonal phase's static permittivity normal to the film, with its fourfold axis at about 55° to the film's normal": {"r²SCAN+rVV10": -50.9, "r²SCAN": -77.3, "PBEsol": -59.3, "LDA": -25.7, "methods_agree_on_the_sign": "yes"}}, "r²SCAN+rVV10_structure_of_the_polar_phase": {"cell_A": [[10.365, 0.207, 0.213], [0.174, 9.994, 0.213], [0.174, 0.207, 10.075]], "fractional_positions": {"Ca": "0.9892 0.9950 0.9887", "Hf": "0.9827 0.9921 0.5011; 0.0147 0.7598 0.2515; 0.9832 0.4956 0.5022; 0.0139 0.2546 0.7460; 0.7329 0.7604 0.5000; 0.7290 0.2584 0.4995; 0.5167 0.7579 0.7524; 0.5167 0.7595 0.2533; 0.4902 0.4977 0.9979; 0.4852 0.4951 0.4978; 0.5178 0.2586 0.7499; 0.2623 0.9846 0.2527; 0.2312 0.7593 0.0024; 0.2309 0.7604 0.5011; 0.2517 0.2628 0.9895", "Zr": "0.0136 0.7568 0.7531; 0.9897 0.4878 0.9976; 0.0134 0.2645 0.2699; 0.7642 0.9873 0.7464; 0.7675 0.9876 0.2466; 0.7358 0.7608 0.0033; 0.7647 0.4873 0.7508; 0.7648 0.4911 0.2475; 0.7326 0.2556 0.0011; 0.4819 0.9920 0.0013; 0.4826 0.9910 0.5013; 0.5156 0.2573 0.2517; 0.2599 0.9854 0.7554; 0.2639 0.4920 0.7452; 0.2648 0.4929 0.2456; 0.2367 0.2590 0.4974", "O": "0.8654 0.8485 0.8710; 0.8799 0.8481 0.6213; 0.8708 0.8550 0.3776; 0.8737 0.8377 0.1296; 0.9345 0.5794 0.8143; 0.8145 0.5883 0.5688; 0.9331 0.5864 0.3182; 0.8163 0.5801 0.0623; 0.8724 0.3447 0.8755; 0.8797 0.3509 0.6235; 0.8664 0.3566 0.3804; 0.8907 0.3450 0.1261; 0.9294 0.0829 0.7829; 0.8088 0.0827 0.5543; 0.9401 0.0850 0.3078; 0.8149 0.0914 0.0723; 0.6139 0.8936 0.8746; 0.6296 0.8924 0.6244; 0.6168 0.8929 0.3741; 0.6288 0.8971 0.1258; 0.6826 0.6578 0.8203; 0.5634 0.6605 0.5670; 0.6852 0.6600 0.3205; 0.5658 0.6599 0.0727; 0.6172 0.3929 0.8722; 0.6308 0.3947 0.6236; 0.6164 0.3939 0.3731; 0.6350 0.3941 0.1237; 0.6801 0.1575 0.8200; 0.5617 0.1585 0.5709; 0.6847 0.1610 0.3197; 0.5583 0.1602 0.0676; 0.3699 0.8528 0.8786; 0.3781 0.8504 0.6279; 0.3690 0.8521 0.3785; 0.3816 0.8518 0.1271; 0.4331 0.5887 0.8147; 0.3157 0.5886 0.5654; 0.4331 0.5872 0.3135; 0.3172 0.5860 0.0646; 0.3745 0.3592 0.8703; 0.3838 0.3519 0.6208; 0.3681 0.3568 0.3714; 0.3875 0.3552 0.1191; 0.4192 0.0970 0.8240; 0.3118 0.0884 0.5757; 0.4297 0.0867 0.3186; 0.3010 0.0872 0.0734; 0.1232 0.8785 0.8689; 0.1287 0.8960 0.6238; 0.1163 0.8937 0.3762; 0.1354 0.8887 0.1301; 0.1803 0.6501 0.8285; 0.0665 0.6571 0.5709; 0.1858 0.6610 0.3230; 0.0700 0.6467 0.0794; 0.1229 0.3864 0.8716; 0.1322 0.3910 0.6239; 0.1177 0.3998 0.3742; 0.1346 0.3639 0.1216; 0.1619 0.1443 0.8516; 0.0621 0.1644 0.5580; 0.1841 0.1594 0.3174"}}, "notes_on_the_results": {"doubts": ["In every method the tetragonal cell has distorted with the cell's own period, and only 4 to 11% of the Hf and Zr that could have eight bonds keep them. That can halve its permittivity."]}, "run_times": ["one phase's search with PET-MAD, and its r²SCAN+rVV10 relaxations in our DFT code, 3 runs (95 atoms): 472 to 673 s each on 4 vCPUs (AMD EPYC).", "one phase's search with PET-MAD, and its r²SCAN+rVV10 relaxations in our DFT code, 3 runs (95 atoms): 590 to 1,316 s each on 8 vCPUs (AMD EPYC).", "one phase's r²SCAN+rVV10 relaxations in our DFT code as a clamped film, with starts and steps from PET-MAD, 3 runs (95 atoms): 191 to 845 s each on 8 vCPUs (AMD EPYC).", "r²SCAN+rVV10 relaxations and responses to fields and strains, for 2 phases, in our DFT code (95 atoms): 2,609 s on 16 vCPUs (AMD EPYC).", "the phases relaxed again in r²SCAN, in our DFT code, with steps from PET-MAD (95 atoms): 163 s on 8 vCPUs (AMD EPYC).", "r²SCAN relaxations and responses to fields and strains, for 2 phases, in our DFT code (95 atoms): 1,299 s on 16 vCPUs (AMD EPYC).", "the phases relaxed again in PBEsol, in our DFT code, with steps from PET-MAD (95 atoms): 126 s on 8 vCPUs (AMD EPYC).", "PBEsol relaxations and responses to fields and strains, for 2 phases, in our DFT code (95 atoms): 1,405 s on 16 vCPUs (Intel Xeon).", "the phases relaxed again in LDA, in our DFT code, with steps from PET-MAD (95 atoms): 150 s on 8 vCPUs (AMD EPYC).", "LDA relaxations and responses to fields and strains, for 2 phases, in our DFT code (95 atoms): 1,072 s on 16 vCPUs (AMD EPYC).", "HSE06 single points in our DFT code, with a search for lower electronic states (95 atoms): 20 s on one H200."]}